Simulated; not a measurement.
{"formula": "Tl3F4", "space_group": "R-3m", "property": "band gap", "method": {"name": "HSE06, without phonons or spin–orbit coupling, but for the values that name the coupling", "program": "dft", "known_error": "In our tests on 150 semiconductors to which it gave 1 to 4 eV, HSE06 missed the measured gap by 0.3 eV on average, and was up to about 1 eV too narrow in ionic ones."}, "notes": ["HSE06's band edges were sought on its k-mesh, at points where the ground state's bands lie at or near their edges, and where its own levels pointed to a narrower gap. So a place that symmetry doesn't fix is usually taken from those bands, and is only rough.", "The change that spin–orbit coupling makes to the gap is from HSE06 made self-consistent with it.", "Coordinates of k are in the reciprocal axes of the conventional cell."], "structure": {"cell": {"a": 7.746, "c": 18.89}, "sites": [["Tl", "3a", 0, 0, 0], ["Tl", "6c", 0, 0, 0.3747], ["Tl", "9d", 0.5, 0, 0.5], ["F", "6c", 0, 0, 0.2487], ["F", "18h", 0.1326, 0.8674, 0.0672]], "relaxed_in": "r²SCAN", "starting_structure": "a calculated one from the Alexandria database"}, "values": {"band_gap_eV": 3.8, "gap_type": "indirect", "valence_top_at": "Γ", "conduction_bottom_at": "zone-boundary point k = (0, 0.5, 1)", "least_direct_gap_eV": 3.87, "least_direct_gap_at": "near k = (0.25, 0.39, 0.79)", "band_gap_with_spin_orbit_eV": 3.78, "least_direct_gap_with_spin_orbit_eV": 3.84}, "ground_state": {"method": "r²SCAN", "program": "dft", "energy_above_hull_meV_per_atom": 57, "band_gap_eV": 3.03, "band_gap_with_spin_orbit_eV": 3.01, "magnetic_order": "none"}, "run_times": {"this_property": ["HSE06 single point with band energies, 2 runs (14 atoms, 16 k-points): 12 s (bands at 4 k-points) and 16 s (bands at 1 k-point) on 16 vCPUs (Intel Xeon).", "HSE06+SOC single point with band energies (14 atoms, 16 k-points, bands at 1 k-point): 53 s on 16 vCPUs (AMD EPYC).", "Together these used 22 vCPU-minutes."]}}